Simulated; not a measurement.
{"material": "amorphous SiO₂/largely crystalline HfO₂ with an oxide layer of 75% Ti and 25% In", "family": "dipole layers between amorphous silica and largely crystalline hafnia", "design": {"dopant": "In", "codopant": "Ti", "share": 75}, "added_cations_1e14_per_cm2": {"In": 1.81, "Ti": 5.44}, "method": "Learned potentials made this structure. NEP89 quenched the two films, and PET-MAD relaxed them, and then, with every mass set to 25 u, melted the middle of the stack at 5000 K, held it at 3200 K for 4.5 ps, cooled it to 1400 K in 9 ps and then to 100 K, and relaxed it. r²SCAN at 500 eV (PAW, Γ point, dipole correction) then relaxed it for up to 12 steps, towards 0.12 eV/Å. Atoms tagged 0 stayed where the potentials put them, and those tagged 2 moved as one body. The undoped stacks' and crystalline oxides' values were calculated beforehand in the DFT code, with the same PAW files. A threshold shift is the vacuum step of a blank, which is the same stack with a layer of HfO₂, less this stack's.", "check_against_measurements": "This method missed its check: for six elements, differences between mean shifts were 0.32 V off, where 0.25 was allowed and predicting no change gives 0.44. That supports a large change's direction, and not its size. The other quantities are unchecked. No measured shift was compared for In. Measured with Ti alone, in other stacks: about +0.25 V for 1 nm of its oxide (Maeng et al., Applied Physics Letters 96, 082905, 2010).", "limits": "There is no silicon channel, gate metal or fixed charge, and the layer was put at the interface by hand. The potentials have no explicit long-range electrostatics. PET-MAD's energies favour large dipoles more than r²SCAN's do, so it probably exaggerates differences between layers. The slab's free faces can set its gap. The melt's height is fixed by an assumed volume for each oxide, which the added thickness mostly repeats.", "note": "This is one small glass. Its step scatters from glass to glass by 0.6 to 1.2 V, depending on the layer, so only the mean of many is a prediction. A state's shares are as the DFT code divides it among the atoms, and another division would give other shares.", "zero_of_the_shifts": "The blank only adds HfO₂ to HfO₂, which should shift nothing, yet its vacuum step lies 0.26 ± 0.05 V from that of the stack with no layer, for an unknown cause. So the zero of these shifts is unsure by about that much, and those from the blank were mostly more negative than the measured ones. This layer's mean shift is negative from the blank and positive from the stack with no layer, so the calculation doesn't show which way it moves a threshold.", "threshold_shift_of_all_cells_V": {"mean": -0.133, "standard_error": 0.06, "cells": 127, "mean_from_the_stack_with_no_layer": 0.128}, "r2SCAN": {"vacuum_step_hafnia_less_silica_eV": -1.924, "slab_gap_eV": 3.054, "highest_filled_state_shares": {"O": 0.94, "Si": 0.0, "Hf": 0.04, "Ti": 0.0, "In": 0.01}, "lowest_empty_state_shares": {"O": 0.21, "Si": 0.0, "Hf": 0.05, "Ti": 0.74, "In": 0.01}, "threshold_shift_V": 1.15, "largest_force_left_eV_per_angstrom": 0.026, "dopants": {"In": {"effective_coordination_number": 4.76, "oxygen_bond_angstrom": 2.137, "share_of_its_oxygens_on_Si": 0.12, "share_of_its_oxygens_on_Hf": 0.62}, "Ti": {"effective_coordination_number": 4.24, "oxygen_bond_angstrom": 1.872, "share_of_its_oxygens_on_Si": 0.23, "share_of_its_oxygens_on_Hf": 0.55}}, "Si_O_Si_bridges": 45, "oxygens_on_one_Si": 6, "O_O_bonds": 0}, "structure_from_the_learned_potentials": {"cell_angstrom": [10.5, 10.5, 29.0], "elements": "O O O O O O Si O O O O Si O Si O O O O O O Si Si O O O Si O O Si Si O O Si O O O Si Si O O O Si O Si O Si O O O O O Si Si Si O O Si Si O Si O Si O Si O O O Si O O O Si O O O Hf O O O Hf Hf Hf O O O Hf Hf O O O O O O O O O O O Hf O O Hf O Hf O Hf O O Hf Hf O O Hf O O Hf Hf Hf O O O O O Hf Hf Hf O O O O O O Hf O O O Hf Hf O O Hf Hf O O Ti Ti O In O O O Ti O O O O O Ti O Ti O O O Ti In O O", "tags": "10001101011011010100010001101011110100110100101110011000110110110010001012112222121121221212222111111221211221212112211222212111121221121112221211111111111111111111111", "positions_angstrom": [[0.049, 5.682, 12.51], [0.661, 9.747, 8.146], [6.392, 0.08, 5.881], [7.056, 6.276, 7.771], [8.87, 1.067, 11.73], [6.645, 4.337, 9.662], [3.548, 4.322, 8.393], [2.008, 2.555, 14.328], [1.014, 5.761, 5.523], [1.787, 9.428, 10.755], [4.87, 4.387, 11.669], [2.032, 4.522, 5.822], [4.192, 6.971, 11.544], [7.241, 9.544, 9.795], [0.21, 8.219, 6.028], [8.696, 2.064, 9.411], [8.786, 9.761, 6.871], [3.611, 5.429, 9.54], [6.623, 9.384, 8.296], [3.448, 2.837, 9.04], [7.683, 5.137, 8.702], [7.238, 1.2, 11.885], [4.848, 4.446, 7.424], [6.923, 8.059, 5.946], [3.56, 4.6, 5.17], [10.308, 6.074, 9.482], [6.894, 2.81, 11.83], [0.083, 6.417, 7.935], [1.526, 10.297, 9.427], [8.781, 2.547, 7.896], [7.053, 8.082, 10.466], [2.437, 4.916, 11.856], [1.683, 9.551, 12.383], [0.67, 8.354, 12.845], [0.452, 0.403, 5.768], [0.61, 3.05, 12.162], [10.4, 6.648, 6.325], [6.131, 1.59, 6.449], [0.544, 4.738, 10.069], [8.75, 7.599, 12.419], [1.228, 3.154, 5.373], [0.886, 4.552, 11.668], [7.602, 1.926, 7.008], [0.953, 1.858, 6.334], [0.151, 7.3, 10.484], [5.069, 4.354, 5.817], [8.726, 5.853, 9.692], [6.595, 0.302, 10.64], [5.845, 4.358, 18.313], [2.431, 1.623, 6.944], [10.278, 2.245, 7.388], [0.738, 2.004, 13.423], [9.431, 0.867, 10.226], [3.51, 1.493, 8.136], [5.62, 2.829, 5.497], [5.017, 1.381, 7.602], [7.246, 7.308, 11.886], [6.442, 4.28, 11.285], [8.871, 6.285, 5.838], [3.764, 5.471, 11.15], [0.525, 0.975, 9.985], [7.275, 6.494, 6.18], [7.074, 5.681, 11.848], [10.289, 7.238, 12.082], [2.263, 4.556, 7.434], [8.531, 4.134, 7.764], [8.836, 9.929, 9.72], [10.399, 9.663, 6.701], [6.222, 5.468, 5.425], [3.064, 0.186, 8.945], [1.158, 0.507, 12.874], [7.186, 9.444, 6.76], [6.234, 8.11, 12.894], [4.042, 10.214, 23.817], [5.768, 9.546, 18.189], [9.32, 8.01, 19.706], [9.278, 2.567, 21.816], [7.538, 7.774, 23.772], [7.544, 10.216, 23.82], [5.789, 3.815, 23.4], [5.857, 2.87, 19.725], [7.54, 1.156, 22.295], [7.539, 1.39, 20.106], [7.495, 9.198, 20.066], [4.039, 2.521, 23.767], [7.502, 0.012, 18.524], [4.044, 6.401, 22.294], [9.291, 0.037, 22.006], [5.113, 8.559, 15.013], [4.038, 4.964, 23.825], [3.8, 1.123, 16.56], [2.284, 2.561, 21.815], [0.544, 4.961, 23.83], [9.286, 7.815, 21.814], [5.793, 0.038, 22.003], [7.745, 3.871, 19.85], [2.195, 6.448, 18.256], [4.378, 5.848, 16.374], [0.668, 5.189, 17.617], [7.565, 6.645, 20.053], [0.167, 6.081, 15.989], [5.793, 9.066, 23.392], [5.787, 2.564, 21.812], [3.999, 5.345, 18.337], [7.539, 4.966, 23.829], [9.408, 2.682, 19.589], [0.81, 3.766, 19.397], [0.534, 2.519, 23.77], [9.288, 3.816, 23.404], [5.718, 8.089, 19.67], [5.792, 5.285, 22.01], [4.101, 6.579, 20.086], [7.541, 6.404, 22.3], [5.84, 6.862, 18.09], [7.816, 6.122, 16.527], [2.294, 9.063, 23.392], [0.545, 6.398, 22.297], [9.47, 7.684, 16.366], [3.416, 6.371, 13.958], [2.3, 7.81, 21.808], [7.533, 2.522, 23.772], [4.048, 7.772, 23.765], [9.292, 5.288, 22.017], [2.123, 7.819, 19.732], [4.04, 1.152, 22.292], [7.668, 5.382, 18.415], [0.605, 9.107, 19.312], [3.717, 9.084, 19.429], [0.441, 1.465, 20.259], [0.549, 7.769, 23.764], [5.9, 1.625, 18.084], [2.292, 5.283, 22.007], [9.292, 9.067, 23.397], [9.16, 1.266, 18.015], [9.586, 6.597, 18.257], [0.542, 10.21, 23.823], [6.127, 6.998, 15.986], [4.148, 0.348, 18.44], [3.711, 3.686, 19.519], [2.289, 0.035, 22.004], [0.54, 1.151, 22.297], [2.29, 3.814, 23.4], [2.249, 1.109, 18.633], [5.793, 7.813, 21.808], [4.263, 7.784, 13.212], [4.391, 5.007, 14.745], [4.329, 1.336, 20.171], [0.518, 0.066, 17.73], [7.285, 2.911, 16.005], [6.536, 0.337, 15.836], [7.76, 8.386, 15.279], [6.6, 9.57, 14.476], [0.322, 9.08, 16.347], [0.478, 6.742, 20.304], [5.974, 5.689, 14.464], [0.859, 1.854, 16.574], [3.148, 9.196, 12.989], [2.108, 2.554, 19.82], [4.513, 3.194, 15.297], [5.803, 2.005, 16.13], [9.356, 3.988, 17.781], [9.857, 2.036, 14.244], [2.404, 4.088, 17.059], [2.532, 2.454, 16.066], [9.317, 2.521, 16.119], [6.766, 0.462, 13.232], [8.703, 8.981, 17.914]]}, "structure_after_r2SCAN": {"cell_angstrom": [10.5, 10.5, 29.0], "elements": "O O O O O O Si O O O O Si O Si O O O O O O Si Si O O O Si O O Si Si O O Si O O O Si Si O O O Si O Si O Si O O O O O Si Si Si O O Si Si O Si O Si O Si O O O Si O O O Si O O O Hf O O O Hf Hf Hf O O O Hf Hf O O O O O O O O O O O Hf O O Hf O Hf O Hf O O Hf Hf O O Hf O O Hf Hf Hf O O O O O Hf Hf Hf O O O O O O Hf O O O Hf Hf O O Hf Hf O O Ti Ti O In O O O Ti O O O O O Ti O Ti O O O Ti In O O", "tags": "10001101011011010100010001101011110100110100101110011000110110110010001012112222121121221212222111111221211221212112211222212111121221121112221211111111111111111111111", "positions_angstrom": [[0.06, 5.698, 12.519], [0.661, 9.747, 8.146], [6.392, 0.08, 5.881], [7.056, 6.276, 7.771], [8.875, 1.056, 11.735], [6.648, 4.331, 9.66], [3.548, 4.322, 8.393], [2.086, 2.525, 14.362], [1.014, 5.761, 5.523], [1.816, 9.424, 10.761], [4.876, 4.365, 11.656], [2.032, 4.522, 5.822], [4.205, 6.952, 11.573], [7.238, 9.534, 9.795], [0.21, 8.219, 6.028], [8.7, 2.051, 9.41], [8.786, 9.761, 6.871], [3.618, 5.429, 9.545], [6.623, 9.384, 8.296], [3.448, 2.837, 9.04], [7.683, 5.137, 8.702], [7.243, 1.182, 11.883], [4.848, 4.446, 7.424], [6.923, 8.059, 5.946], [3.56, 4.6, 5.17], [10.308, 6.068, 9.48], [6.897, 2.794, 11.84], [0.083, 6.417, 7.935], [1.531, 10.29, 9.427], [8.781, 2.547, 7.896], [7.033, 8.076, 10.474], [2.444, 4.93, 11.868], [1.713, 9.544, 12.385], [0.67, 8.368, 12.837], [0.452, 0.403, 5.768], [0.641, 3.065, 12.218], [10.4, 6.648, 6.325], [6.131, 1.59, 6.449], [0.539, 4.736, 10.088], [8.757, 7.596, 12.402], [1.228, 3.154, 5.373], [0.894, 4.56, 11.686], [7.602, 1.926, 7.008], [0.953, 1.858, 6.334], [0.159, 7.301, 10.475], [5.069, 4.354, 5.817], [8.726, 5.853, 9.695], [6.593, 0.293, 10.64], [5.948, 4.317, 18.387], [2.431, 1.623, 6.944], [10.278, 2.245, 7.388], [0.807, 1.994, 13.45], [9.431, 0.853, 10.226], [3.51, 1.493, 8.136], [5.62, 2.829, 5.497], [5.017, 1.381, 7.602], [7.252, 7.29, 11.88], [6.447, 4.262, 11.279], [8.871, 6.285, 5.838], [3.774, 5.455, 11.154], [0.526, 0.958, 10.0], [7.275, 6.494, 6.18], [7.07, 5.666, 11.854], [10.298, 7.246, 12.069], [2.263, 4.556, 7.434], [8.531, 4.134, 7.764], [8.835, 9.91, 9.734], [10.399, 9.663, 6.701], [6.222, 5.468, 5.425], [3.064, 0.186, 8.945], [1.214, 0.509, 12.877], [7.186, 9.444, 6.76], [6.257, 8.062, 12.93], [4.156, 10.166, 23.883], [5.886, 9.501, 18.262], [9.431, 7.959, 19.771], [9.393, 2.52, 21.882], [7.652, 7.726, 23.838], [7.658, 10.169, 23.886], [5.904, 3.767, 23.466], [5.972, 2.818, 19.783], [7.655, 1.109, 22.361], [7.648, 1.353, 20.18], [7.61, 9.158, 20.152], [4.154, 2.473, 23.833], [7.61, -0.038, 18.615], [4.159, 6.353, 22.36], [9.406, -0.011, 22.072], [5.183, 8.526, 15.058], [4.153, 4.916, 23.891], [3.88, 1.107, 16.644], [2.399, 2.513, 21.88], [0.659, 4.913, 23.896], [9.4, 7.767, 21.88], [5.908, -0.01, 22.068], [7.859, 3.829, 19.898], [2.307, 6.402, 18.325], [4.47, 5.849, 16.451], [0.775, 5.167, 17.662], [7.675, 6.599, 20.116], [0.264, 6.062, 16.05], [5.908, 9.018, 23.458], [5.901, 2.517, 21.878], [4.104, 5.299, 18.406], [7.654, 4.918, 23.895], [9.516, 2.64, 19.649], [0.912, 3.711, 19.45], [0.649, 2.471, 23.836], [9.402, 3.768, 23.47], [5.828, 8.04, 19.731], [5.907, 5.238, 22.076], [4.216, 6.527, 20.155], [7.655, 6.356, 22.366], [5.961, 6.824, 18.157], [7.906, 6.105, 16.581], [2.409, 9.015, 23.458], [0.659, 6.35, 22.363], [9.555, 7.656, 16.42], [3.494, 6.33, 14.017], [2.415, 7.762, 21.874], [7.648, 2.475, 23.838], [4.162, 7.724, 23.831], [9.407, 5.241, 22.083], [2.231, 7.774, 19.796], [4.155, 1.104, 22.358], [7.774, 5.346, 18.468], [0.711, 9.057, 19.374], [3.823, 9.028, 19.476], [0.543, 1.423, 20.326], [0.664, 7.721, 23.83], [6.008, 1.574, 18.145], [2.407, 5.235, 22.073], [9.406, 9.02, 23.463], [9.264, 1.218, 18.083], [9.689, 6.559, 18.316], [0.657, 10.162, 23.889], [6.219, 6.99, 16.043], [4.256, 0.3, 18.499], [3.809, 3.632, 19.571], [2.404, -0.013, 22.07], [0.654, 1.103, 22.363], [2.405, 3.767, 23.466], [2.355, 1.048, 18.726], [5.908, 7.766, 21.874], [4.291, 7.753, 13.232], [4.476, 4.996, 14.834], [4.454, 1.273, 20.234], [0.634, 0.032, 17.797], [7.39, 2.854, 16.097], [6.562, 0.307, 15.846], [7.83, 8.38, 15.333], [6.648, 9.539, 14.49], [0.412, 9.045, 16.42], [0.59, 6.688, 20.366], [6.06, 5.666, 14.532], [0.966, 1.825, 16.651], [3.162, 9.164, 13.027], [2.206, 2.502, 19.882], [4.595, 3.174, 15.371], [5.89, 1.978, 16.184], [9.469, 3.955, 17.833], [9.94, 1.996, 14.301], [2.498, 4.061, 17.093], [2.626, 2.426, 16.099], [9.429, 2.491, 16.179], [6.779, 0.425, 13.232], [8.792, 8.928, 17.988]]}, "run_times": ["melt and quench of 2 cells with the learned potential PET-MAD, 64 runs (167 atoms): 2,274 to 6,223 s each on 4 vCPUs (AMD EPYC, Intel Xeon).", "r²SCAN relaxation, 128 runs (167 atoms): 106 to 886 s each on 16 vCPUs (AMD EPYC, Intel Xeon).", "HSE06 single point, 4 runs (167 atoms): 436 to 831 s each on 16 vCPUs (AMD EPYC, Intel Xeon)."]}